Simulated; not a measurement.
{"formula": "Cd3(TeO3)2Cl2", "space_group": "C2/m", "property": "refractive index and optical absorption", "method": {"name": "r²SCAN+rVV10 by independent particles, moved to HSE06's gap, without excitons, local fields, phonons or spin–orbit coupling", "program": "dft", "known_error": "In our tests on 54 crystals with direct gaps over 1.2 eV, it missed the refractive index measured below the gap by 3% on average, while Abbe numbers were about a quarter too high, and absorption near the edge was often only half the measured."}, "notes": ["Local fields, which are strong in a molecule or a molecular ion, would lower the index most along its bonds, and can halve the birefringence. If p, d or f levels of Te form a band edge, spin–orbit coupling mixes them, which can brighten a weak or forbidden transition, though not one that parity forbids, and can shrink the spread between polarisations.", "The onsets share the error of HSE06's gap. In our tests on 31 oxides and halides of Zn, Cd, Ga, In, Ge, Sn or Sb, HSE06's gap was nearly always narrower than the measured one, by 0.55 eV on average.", "Coordinates of k are in the reciprocal axes of the conventional cell.", "The remaining notes are on the crystal's structure and ground state.", "The gap in r²SCAN+rVV10 is typically 20 to 30% too narrow, by our tests."], "caution": "The crystal's structure or ground state is in some doubt; see the notes after the results.", "structure": {"cell": {"a": 10.183, "b": 6.916, "c": 7.638, "beta": 116.83}, "sites": [["Cd", "2a", 0, 0, 0], ["Cd", "4i", 0.4677, 0, 0.2176], ["Te", "4i", 0.1522, 0, 0.7151], ["Cl", "4i", 0.2983, 0, 0.3947], ["O", "4i", 0.3525, 0, 0.8794], ["O", "8j", 0.0825, 0.1866, 0.8322]], "relaxed_in": "r²SCAN+rVV10", "starting_structure": "a calculated one, made by putting other elements into a structure from the Materials Project or the Crystallography Open Database and relaxing it with the learned potential PET-OMat"}, "values": {"refractive_index_at_long_wavelengths": 1.95, "electronic_permittivity": 3.8, "refractive_index_at_589_nm": 2.0, "refractive_index_at_589_nm_by_polarisation": {"along b": 1.96, "nearly perpendicular to the ab plane": 1.97, "at 3° from a": 2.07}, "birefringence_at_long_wavelengths": 0.107, "birefringence_at_589_nm": 0.118, "abbe_number": 25, "onset_of_direct_absorption_at_1_per_μm_eV": 4.19, "onset_above_band_gap_eV": 0.2, "onset_of_direct_absorption_at_10_per_μm_eV": 5.0, "direct_absorption_at_589_nm_per_μm": 0, "efficiency_of_an_ideal_solar_cell_0.5_μm_thick_by_direct_absorption_percent": 0.0}, "ground_state": {"method": "r²SCAN+rVV10", "program": "dft", "energy_above_hull_meV_per_atom": 52, "magnetic_order": "none"}, "notes_on_the_results": {"notes": ["Every transition is moved up by 0.88 eV, which makes the least direct gap 4.06 eV, as in HSE06. The band gap in HSE06 is 3.99 eV, and without phonons nothing is absorbed between the two.", "The transition across r²SCAN+rVV10's least direct gap, at a point near k = (0, 0.36, 0), is weak: its Kane energy 2|p|²/m is 0.27 eV, as a mean over polarisations. The first transition at that point whose mean Kane energy is 1 eV or more lies 1.48 eV higher.", "Some polarisation reaches 1 per μm at 4.08 eV, and at 4.59 eV all of them do, a spread of 0.51 eV. The first polarisation lies nearly perpendicular to the bc plane and the last along b, 90° apart.", "Up to 11 eV, the mean ε₂, smoothed by 0.1 eV, has peaks of 5.0 at 6.1 eV and 4.0 at 8.2 eV.", "The remaining notes are on the crystal's structure and ground state.", "The crystal's relaxation moved far from the starting structure.", "The crystal's strongest bonds, judged by their lengths, formed layers before its relaxation, and now form a three-dimensional network."]}, "run_times": {"this_property": ["HSE06 single point with band energies (13 atoms, 3×3×3 k-mesh, bands at 5 k-points): 35 s on 16 vCPUs (Intel Xeon).", "r²SCAN+rVV10 single point with independent-particle optics (13 atoms, 75 k-points, 119 bands, k·p interpolation between the k-points): 75 s on 4 vCPUs (Intel Xeon).", "r²SCAN+rVV10 single point with independent-particle optics (13 atoms, 75 k-points, 1 k-point for the optics, 24 empty bands): 43 s on 4 vCPUs (Intel Xeon).", "Together these used 17 vCPU-minutes."]}}